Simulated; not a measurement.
{"formula": "Li4Cu3Cr3Te2O16", "space_group": "P1", "property": "orbital make-up of the electronic states", "method": {"name": "r²SCAN+U (U = 3 eV on Cu and 1 eV on Cr), with Löwdin's projections of the states", "program": "our DFT code", "known_error": "In our tests on eleven compounds of Cr to Ni, VASP's U, which acts on other orbitals than our DFT code's, gave the d states 1 to 9 points more of the valence edge, in one made the lowest empty state another band's, and moved the d states' centre up by up to 0.4 eV and the anion's p down by up to 0.6 in the five where those were compared, while another choice of orbitals often changes a share by 10 to 60% of itself."}, "notes": ["Our DFT code projects the states on free atoms' orbitals, made orthogonal by Löwdin's method, and our own script averages over energy, so counts and shares are approximate.", "A shell's centre is the mean energy of the middle 80% of its filled states, over all its element's atoms, and its marks are the means around their 10% and 90% points. Its count includes its share of the bonds, so a formally empty shell has one too.", "What a shell has below the lowest energy that is counted, as in the 2s bands of N, O and F, is left out, so its count can be short.", "Energies are from the valence-band top, and states are counted down to −12 eV, or −17 for Te 5s. A shell may have gaps between its marks, so its centre is a mean and needn't be a level. Weight in a distant band can pull a mark far out, and the centre too.", "The U lowers the filled states of the shell that it acts on and raises the empty ones, so these figures depend on its size.", "The shares of the highest filled and the lowest empty state are means over any states that are degenerate with them. Those within 0.3 eV can differ, since a flatter band nearby can outweigh that state.", "The rest of the states lies in shells that aren't named, such as most elements' outer s, or in no orbital, as between the atoms. Most metals' empty p shells aren't projected on, so their neighbours' counts and shares take in part of that weight.", "These states are calculated without spin–orbit coupling, which would split Te 5p.", "The remaining notes are on the crystal's structure and ground state.", "In our tests on ten oxides and oxychlorides of divalent Cu, the gap in r²SCAN with a U missed measured ones by 0.4 eV on average, and was from 1.0 too narrow to 0.4 too wide.", "r²SCAN+U can choose the wrong magnetic order, or give one to a crystal that really has none.", "With a U, an order of the d orbitals can distort a crystal far more than it really does."], "caution": "The crystal's structure or ground state is in some doubt; see the notes after the results.", "structure": {"cell": {"a": 5.814, "b": 5.881, "c": 9.634, "alpha": 92.2, "beta": 90.33, "gamma": 119.24}, "sites": [["Li", "1a", 0, 0, 0], ["Li", "1a", 0.0127, 0.0169, 0.5079], ["Li", "1a", 0.3476, 0.7104, 0.5729], ["Li", "1a", 0.6773, 0.3484, 0.0755], ["Cu", "1a", 0.1756, 0.3474, 0.2771], ["Cu", "1a", 0.3512, 0.1817, 0.7821], ["Cu", "1a", 0.8463, 0.1905, 0.7795], ["Cr", "1a", 0.1771, 0.8385, 0.2722], ["Cr", "1a", 0.6648, 0.8393, 0.2727], ["Cr", "1a", 0.8215, 0.6687, 0.7646], ["Te", "1a", 0.3354, 0.6668, 0.0027], ["Te", "1a", 0.6778, 0.3515, 0.5004], ["O", "1a", 0.0052, 0.0006, 0.6994], ["O", "1a", 0.0049, 0.0113, 0.1869], ["O", "1a", 0.0461, 0.5413, 0.1349], ["O", "1a", 0.1646, 0.8166, 0.8979], ["O", "1a", 0.1741, 0.3342, 0.9047], ["O", "1a", 0.343, 0.6784, 0.3742], ["O", "1a", 0.3444, 0.1761, 0.4017], ["O", "1a", 0.486, 0.9735, 0.1425], ["O", "1a", 0.5116, 0.5494, 0.1311], ["O", "1a", 0.535, 0.0793, 0.636], ["O", "1a", 0.5559, 0.5444, 0.6282], ["O", "1a", 0.6492, 0.8211, 0.8943], ["O", "1a", 0.6953, 0.3795, 0.8693], ["O", "1a", 0.8276, 0.1693, 0.4045], ["O", "1a", 0.8357, 0.6679, 0.3864], ["O", "1a", 0.9801, 0.5341, 0.6276]], "relaxed_in": "r²SCAN+U (U = 3 eV on Cu and 1 eV on Cr)", "starting_structure": "a calculated one from the Alexandria database"}, "values": {"filled_shells": {"Cu 3d": {"electrons_per_atom": 9.2, "centre_eV": -3.76, "lower_mark_eV": -6.0, "upper_mark_eV": -1.6}, "Cr 3d": {"electrons_per_atom": 4.0, "centre_eV": -2.74, "lower_mark_eV": -5.9, "upper_mark_eV": -0.4}, "Te 5s": {"electrons_per_atom": 0.7, "centre_eV": -10.69, "lower_mark_eV": -10.9, "upper_mark_eV": -7.9}, "Te 5p": {"electrons_per_atom": 1.3, "centre_eV": -6.59, "lower_mark_eV": -7.3, "upper_mark_eV": -3.9}, "O 2p": {"electrons_per_atom": 5.1, "centre_eV": -3.68, "lower_mark_eV": -6.5, "upper_mark_eV": -1.5}}, "shares_within_0.3_eV_of_the_valence_band_top_percent": {"Cr 3d": 45, "O 2p": 44, "Cu 3d": 7, "the rest": 4}, "shares_within_0.3_eV_of_the_conduction_band_bottom_percent": {"Cr 3d": 53, "O 2p": 38, "Cu 3d": 3, "the rest": 5}, "shares_of_the_highest_filled_state_percent": {"O 2p": 53, "Cr 3d": 31, "Cu 3d": 10, "the rest": 5}, "shares_of_the_lowest_empty_state_percent": {"Cr 3d": 57, "O 2p": 36, "Cu 3d": 2, "the rest": 5}, "other_spins_edge_below_the_valence_band_top_eV": 0.07, "other_spins_edge_above_the_conduction_band_bottom_eV": 1.04, "top_and_bottom_have_opposite_spins": false}, "ground_state": {"method": "r²SCAN+U", "program": "our DFT code", "energy_above_hull_meV_per_atom": 29, "magnetic_order": "ferrimagnetic", "kind_of_order_is_decided_in_this_method": false}, "notes_on_the_results": {"notes": ["The remaining notes are on the crystal's structure and ground state.", "The crystal's relaxation began in space group Cm with 28 atoms in the primitive cell, and didn't keep that symmetry.", "The magnetic order is undecided, since the runs disagree on how the lowest states rank.", "Against the structure on which the magnetic orders were first compared, the lowest one's relaxation shifts atoms by up to 0.11 Å.", "The electrons with a U may settle in several states, and this is the lowest that a search found in this cell."]}, "run_times": {"this_property": ["Our DFT code, r²SCAN+U single point with density of states (28 atoms, 108 k-points, 726-point k-mesh for the density of states, spin-polarised): 14 min on 16 vCPUs (Intel Xeon)."]}}